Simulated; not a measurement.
{"formula": "SrMg30CoO32", "space_group": "P4/mmm", "property": "effective masses", "method": {"name": "r²SCAN+U without spin–orbit coupling or phonons, as the bare bands' conductivity masses, averaged over each edge's carriers at 300 K", "program": "The DFT code and BoltzTraP2 26.3.1"}, "notes": ["A carrier's mass is the harmonic mean over directions.", "The distance to the next band is the least at one k-point, among the states within 0.1 eV of the edge.", "A density-of-states mass is that of one band with both spins which would hold as many carriers.", "The moments are held in their order, which a real crystal may have lost at 300 K. Another order, even of nearly the same energy, can halve or double a heavy mass.", "Values are capped at 50 mₑ. A heavier mass is only rough, and the interpolation's noise can make it far too light.", "The calculated cell is nearly 32 copies of a smaller one. That folds the bands, so the next band can be the same one, brought from another wavevector.", "These masses can depend strongly on the U, and with the same U two codes differed by a quarter in one of our tests. Real carriers in such a crystal may hop as small polarons, which are left out.", "The remaining notes are on the crystal's structure and ground state.", "In our tests on oxides, the gap in r²SCAN with a U missed measured ones by 0.5 eV on average, and was about as often too wide as too narrow.", "r²SCAN+U can choose the wrong magnetic order, or give one to a crystal that really has none."], "caution": "Some of these results are doubtful; see the notes after them.", "structure": {"cell": {"a": 8.504, "c": 8.489}, "sites": [["Sr", "1a", 0, 0, 0], ["Mg", "1c", 0.5, 0.5, 0], ["Mg", "1d", 0.5, 0.5, 0.5], ["Mg", "2e", 0, 0.5, 0.5], ["Mg", "2f", 0, 0.5, 0], ["Mg", "4j", 0.2551, 0.2551, 0], ["Mg", "4k", 0.2501, 0.2501, 0.5], ["Mg", "8s", 0.2558, 0, 0.2552], ["Mg", "8t", 0.2506, 0.5, 0.2508], ["Co", "1b", 0, 0, 0.5], ["O", "2g", 0, 0, 0.2692], ["O", "2h", 0.5, 0.5, 0.2508], ["O", "4i", 0, 0.5, 0.2532], ["O", "4l", 0.2704, 0, 0], ["O", "4m", 0.2577, 0, 0.5], ["O", "4n", 0.2538, 0.5, 0], ["O", "4o", 0.2514, 0.5, 0.5], ["O", "8r", 0.2495, 0.2495, 0.2499]], "relaxed_in": "r²SCAN+U (U = 2.3 eV on Co)", "starting_structure": "a calculated one from the Materials Project"}, "values": {"electron_mass_mₑ": 26, "electron_masses_by_direction_mₑ": {"in the ab plane": "over 50", "along c": 8.9}, "electron_density_of_states_mass_mₑ": 7.9, "effective_density_of_conduction_states_at_300_K_per_cm3": 5.6e+20, "distance_to_the_next_conduction_band_of_its_spin_eV": 0.78, "distance_to_the_conduction_bottom_of_the_other_spin_eV": 0.82, "hole_mass_mₑ": 1.8, "hole_masses_by_direction_mₑ": {"in the ab plane": "over 50", "along c": 0.6}, "hole_density_of_states_mass_mₑ": 3.9, "effective_density_of_valence_states_at_300_K_per_cm3": 1.9e+20, "distance_to_the_next_valence_band_of_its_spin_eV": 0.82, "distance_to_the_valence_top_of_the_other_spin_eV": 0.33}, "ground_state": {"method": "r²SCAN+U", "program": "dft", "energy_above_hull_meV_per_atom": 43, "magnetic_order": "ferromagnetic", "kind_of_order_is_decided_in_this_method": false}, "notes_on_the_results": {"notes": ["Electrons: 630 mₑ in the ab plane and 8.89 along c, with a harmonic mean of 25.9. Their density-of-states mass, that of one band with both spins which would hold as many carriers as all their valleys do, is 7.93 mₑ. At the edge's own wavevector, the next band of its spin lies 0.78 eV higher. Among the states within 0.1 eV of the edge, that vertical distance is no smaller. The other spin's edge lies about 0.82 eV higher.", "Holes: 91 mₑ in the ab plane and 0.60 along c, with a harmonic mean of 1.78. Their density-of-states mass, that of one band with both spins which would hold as many carriers as all their valleys do, is 3.88 mₑ. At the edge's own wavevector, the next band of its spin lies 0.99 eV lower. Among the states within 0.1 eV of the edge, that vertical distance falls to about 0.82 eV. The other spin's edge lies about 0.33 eV lower.", "The remaining notes are on the crystal's structure and ground state.", "The magnetic order is undecided, since the lowest states are too close to rank with confidence. The spins lie 8.5 Å or more apart and hardly couple, so they would be paramagnetic at all but the lowest temperatures.", "The gap depends on the order: in r²SCAN+U and on the same k-points, another state, with opposed spins and no net moment, has a gap that is 0.23 eV wider."], "on_the_method": {"known_error": "We have no test on magnets or on bands as narrow as its electrons', whose masses depend strongly on the functional and the U, and whose real carriers often hop as small polarons."}}, "run_times": {"this_property": ["r²SCAN+U single point with band energies, 9 runs (64 atoms, 54 k-points, spin-polarised): from 34 s (bands at 1 k-point) to 3.4 min (bands at 160 k-points) on 16 vCPUs (AMD EPYC), summing to 20 min.", "BoltzTraP2, band interpolation and Boltzmann transport (64 atoms, 3 bands, 469 irreducible k-points): 2 s on 4 vCPUs (AMD EPYC).", "Together these used 5.4 vCPU-hours."]}}